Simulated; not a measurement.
{"formula": "Zr8Co2RhCu", "space_group": "C222", "property": "altermagnetism and spin splitting", "method": {"name": "r²SCAN", "program": "dft", "known_error": "Its classing of a given order agreed with a second analysis for all 137 antiferromagnets in our tests, so it is as sure as the calculated order and structure."}, "notes": ["The remaining notes are on the crystal's structure and ground state.", "r²SCAN puts the magnetic metals Cr, Fe and Co too low in energy beside many of their compounds, so one that has been made can seem unstable, most of all where that element is among its competing phases.", "r²SCAN can give a metal moments that are too large, or that the real one lacks, and can choose the wrong order."], "caution": "The crystal's structure or ground state is in some doubt; see the notes after the results.", "structure": {"cell": {"a": 5.478, "b": 9.153, "c": 9.084}, "sites": [["Zr", "4k", 0.25, 0.25, 0.0844], ["Zr", "4k", 0.25, 0.25, 0.4193], ["Zr", "8l", 0.2426, 0.0831, 0.7518], ["Co", "2a", 0, 0, 0], ["Co", "2d", 0, 0, 0.5], ["Rh", "2b", 0, 0.5, 0], ["Cu", "2c", 0.5, 0, 0.5]], "relaxed_in": "r²SCAN", "starting_structure": "a calculated one, made by putting other elements into a structure from the Materials Project or the Crystallography Open Database and relaxing it with the learned potential PET-OMat"}, "values": {"is_altermagnet": false, "largest_spin_moment_within_a_sphere_μB": 1.11}, "ground_state": {"method": "r²SCAN", "program": "dft", "energy_above_hull_meV_per_atom": 47, "magnetic_order": "antiferromagnetic", "kind_of_order_is_decided_in_this_method": false}, "notes_on_the_results": {"notes": ["In the calculated order, spins are opposed in all of the Co1–Co2 pairs at 4.54 Å and in all of the Co1–Co1 pairs at 5.33 Å. An element's sites are numbered as they come in the structure. The real crystal's pattern can be another.", "It isn't an altermagnet, since a translation takes one spin's atoms to the other's, which makes the two spins' bands the same at every k-point. None of the orders that were searched is one.", "The remaining notes are on the crystal's structure and ground state.", "The magnetic order is undecided, since the lowest states are too close to rank with confidence."]}}